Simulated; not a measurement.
{"formula": "Ta4CoSi", "space_group": "P4/mcc", "property": "plasma frequency and Fermi velocity", "method": {"name": "r²SCAN", "program": "The DFT code and BoltzTraP2 26.3.1", "known_error": "In our tests on 28 metals, its plasma frequencies missed the measured ones by 13% in the median and were mostly too high, most of all in the magnets Fe and FeSn, at 1.7 and 2.6 times the measured."}, "notes": ["BoltzTraP2 interpolated the bands from 684 irreducible k-points. The sums over the Fermi surface are at 300 K, without spin–orbit coupling. The plasma frequency is Drude's, unscreened. All electrons are taken to have one mean free path λ, which isn't calculated. Correlations that make electrons heavier are left out.", "The remaining notes are on the crystal's structure and ground state.", "r²SCAN puts the magnetic metals Cr, Fe and Co too low in energy beside many of their compounds, so one that has been made can seem unstable, most of all where that element is among its competing phases."], "caution": "The crystal's structure or ground state is in some doubt; see the notes after the results.", "values": {"plasma_frequency_eV": 2.39, "rms_fermi_velocity_1e5_m_per_s": 2.18, "resistivity_times_mean_free_path_1e-16_ohm_m2": 21.9, "lowest_plasma_frequency_eV": 2.16, "highest_plasma_frequency_eV": 2.79, "resistivity_times_mean_free_path_along_best_axis_1e-16_ohm_m2": 19.9, "resistivity_times_mean_free_path_along_worst_axis_1e-16_ohm_m2": 23.1}, "structure": {"cell": {"a": 6.172, "c": 4.97}, "sites": [["Ta", "8m", 0.1518, 0.3307, 0], ["Co", "2a", 0, 0, 0.25], ["Si", "2c", 0.5, 0.5, 0.25]], "relaxed_in": "r²SCAN", "starting_structure": "a calculated one, made by putting other elements into a structure from the Materials Project or the Crystallography Open Database and relaxing it with the learned potential PET-OMat"}, "ground_state": {"method": "r²SCAN", "program": "dft", "energy_above_hull_meV_per_atom": 25, "magnetic_order": "none"}, "notes_on_the_results": {"notes": ["The plasma frequency is 2.16 eV in the ab plane and 2.79 along c, with a root mean square of 2.39. On their own k-mesh, these sums have 0.73 states per eV and atom at the Fermi level.", "The resistivity times λ is 23.1 × 10⁻¹⁶ Ω m² in the ab plane and 19.9 along c, with a harmonic mean of 21.9.", "The remaining notes are on the crystal's structure and ground state.", "The crystal lies 25 meV per atom above another structure of this formula, one from OQMD in space group I422."]}, "run_times": {"this_property": ["r²SCAN single point with band energies (12 atoms, 250 k-points, bands at 54 k-points): 22 s on 4 vCPUs (AMD EPYC).", "r²SCAN single point with band energies, 6 runs (12 atoms, 250 k-points): from 10 s (bands at 320 k-points) to 24 s (bands at 684 k-points) on 16 vCPUs (AMD EPYC), summing to 90 s.", "BoltzTraP2, band interpolation and Boltzmann transport, 4 runs (12 atoms, 9 bands): from 3 s (54 irreducible k-points) to 7 s (684 irreducible k-points) on 4 vCPUs, summing to 17 s.", "Together these used 27 vCPU-minutes."]}}